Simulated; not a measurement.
{"formula": "Rb3I2Cl", "space_group": "P-3m1", "property": "lattice thermal conductivity", "of": {"temperature_K": 600}, "method": {"name": "the phonons' Boltzmann equation with three-phonon, four-phonon and isotope scattering, and wave-like tunnelling between branches, on forces from r²SCAN+rVV10", "program": "The DFT code, phono3py 4.13 and FourPhonon 1.3, with our own scripts for the force constants", "known_error": "In our tests near 300 K, some in PBEsol, crystals that were too anharmonic for this method or had imaginary modes came out at 0.3 to 4 times the measured value."}, "notes": ["I and Cl are ordered here on sites with like surroundings, over which a real sample may mix them at random. The conductivity is the ordered model's. Scattering by disorder is left out, so the disordered alloy's may be several times lower, above all where it mixes unlike masses.", "An element's sites are numbered in the order in which the structure lists them.", "Wavevectors q are in the reciprocal axes of the conventional cell.", "The values leave out spin–orbit coupling.", "The remaining notes are on the crystal's structure and ground state.", "The gap of a halide in r²SCAN+rVV10 is typically 25 to 35% too narrow, by our tests.", "With spin–orbit coupling a gap in r²SCAN+rVV10 is usually too narrow, so it needn't be nearer the real one than the gap without."], "caution": "Some of these results are doubtful; see the notes after them.", "values": {"conductivity_W_per_m_K": null}, "structure": {"cell": {"a": 4.974, "c": 12.221}, "sites": [["Rb", "1a", 0, 0, 0], ["Rb", "2d", "1/3", "2/3", 0.3603], ["I", "2d", "1/3", "2/3", 0.8196], ["Cl", "1b", 0, 0, 0.5]], "relaxed_in": "r²SCAN+rVV10", "starting_structure": "a calculated one from the Open Quantum Materials Database"}, "ground_state": {"method": "r²SCAN+rVV10", "program": "dft", "energy_above_hull_meV_per_atom": 13, "magnetic_order": "none"}, "notes_on_the_results": {"notes": ["The conductivity isn't settled, since in displacements as large as thermal motion's at 600 K the cubic forces are 49.1% of the harmonic ones, and we trust force constants of the lattice at rest only up to 30%. The fitted force constants give no imaginary phonon.", "Its phonons' widths are on average 14.5% of their frequencies, where we trust this perturbation theory only up to 8%. Without four-phonon scattering, whose calculated rates are unsure once they are so high, the mean width would be 6.1%. The solution itself came to 0.52 W/(m K), as a mean over directions. That and the figures below may be far off, and count as no values. In our tests, crystals that were too anharmonic mostly came out at 0.4 to 0.9 times their measured conductivities, but CuI at 4 times. The force constants were fitted to the forces in 124 randomly displaced supercells, with Born charges found by perturbation theory with r²SCAN.", "By direction, the solution came to 0.49 W/(m K) in the plane of a and b, and 0.56 along c.", "The heat capacity is 0.95 MJ/(m³ K). In displacements as large as classical thermal motion's, the cubic forces are 49% of the harmonic ones. The strongest bonds set that figure, which says little of a loosely held atom. Over all the modes, most of which carry little heat, the phonons' widths are on average 14.5% of their frequencies, and would be 6.1% without four-phonon scattering. Four-phonon collisions make 29% of the scattering of those that carry the heat.", "Half of the heat is carried by phonons below 28 cm⁻¹, and nine tenths below 61, in a spectrum that reaches 145. Half is carried by free paths of over 4.1 nm, in modes that hold 4.4% of the heat capacity. Half is carried by phonons that are faster than 1.3 km/s, and half by those that live longer than 2.8 ps. These medians follow whichever modes still carry the heat, so more scattering can raise them.", "By frequency, in steps of 10 cm⁻¹ from zero, the shares of the heat are 9, 21, 24, 18, 13, 4, 5 and 3%, with 2% above 80. By branch, counted from the lowest at each wavevector, the first 6 carry 25, 24, 18, 9, 8 and 5%, and the other 12 together 11%.", "These are the 8 modes with the largest shares of the heat on this mesh of 2,023 wavevectors, each with its number of equivalent wavevectors, its frequency, speed and lifetime, and their joint share: branch 3 at q = (0, 0, 1/7), ×2, 9 cm⁻¹, 2.2 km/s, 41 ps, 1.5%; branch 2 at q = (1/17, 0, 0), ×6, 8 cm⁻¹, 2.2 km/s, 12 ps, 1.4%; branch 1 at q = (1/17, 0, 1/7), ×6, 6 cm⁻¹, 1.0 km/s, 63 ps, 1.3%; branch 2 at q = (1/17, 0, 1/7), ×6, 6 cm⁻¹, 1.1 km/s, 59 ps, 1.3%; branch 3 at q = (1/17, 0, 0), ×6, 12 cm⁻¹, 3.1 km/s, 5.2 ps, 1.2%; branch 1 at q = (0, 1/17, 1/7), ×6, 7 cm⁻¹, 2.1 km/s, 13 ps, 1.2%; branch 1 at q = (1/17, 1/17, 1/7), ×12, 11 cm⁻¹, 2.0 km/s, 7.8 ps, 1.0%; branch 1 at q = (1/17, 1/17, 2/7), ×12, 11 cm⁻¹, 1.3 km/s, 19 ps, 0.9%. The modes nearest Γ also stand for the longer waves that the mesh misses, so their shares, and those of the lowest frequencies, depend on the mesh. The four-phonon rates are sampled at random, so the lifetime and share of a mode that is scattered mostly that way can be far off.", "It would be 39% higher without four-phonon scattering, the same with one isotope of each element, and 1% lower by relaxation times, which treat every collision as resisting the flow. Tunnelling between modes gives 28% of it, or 0.15 W/(m K), which is left out of the shares of the heat above. Our own correction for the longest sound waves, which phono3py's mesh samples poorly, gives 3% of the conductivity. In grains of 100 nm, whose walls scatter every phonon, it is 0.49 W/(m K), or 94% as much. That includes 0.15 W/(m K) of tunnelling, which was calculated again with the walls' scattering added to the modes' widths. Of the heat in those grains, tunnelling aside, half is carried below 29 cm⁻¹ and nine tenths below 63, and the lowest three branches carry 65%. With tunnelling, the conductivity within such a grain is 0.47 W/(m K) along a, 0.47 along b and 0.52 along c. Tunnelling isn't calculated again for the mean values without four-phonon scattering and with one isotope of each element, but is held at 0.15 W/(m K).", "By the fitted force constants, the lowest optical mode at Γ is 44 cm⁻¹, moving the atoms mostly perpendicular to c, with 68% of its kinetic energy on I and 32% on Rb (32% on Rb2); and the lowest mode of the waves that double the cell, at A, is 24 cm⁻¹, moving the atoms mostly perpendicular to c, with 61% of its kinetic energy on I and 39% on Rb (27% on Rb1 and 13% on Rb2). Under 40 cm⁻¹ the fit can be off by tens of cm⁻¹, and can hide a weak instability. A mode can be low because its atoms are heavy, so these shares needn't show which atom is held most loosely.", "At 600 K its phonons are strongly damped. Heat then also shifts their frequencies, which is left out, and can change the value by a third or more.", "A separate calculation of its harmonic spectrum, by frozen waves, found no imaginary mode at its own wavevectors."]}, "run_times": {"this_property": ["Drawing of randomly displaced supercells: 1 s on 4 vCPUs (AMD EPYC).", "r²SCAN+rVV10 single point, 126 runs: from 5 s (18 atoms, 4 k-points) to 12 s (30 atoms, 3 k-points) on 4 vCPUs (AMD EPYC), summing to 17 min.", "r²SCAN+rVV10 single point, 2 runs (30 atoms, 2×2×2 k-mesh): 6 to 13 s each on 16 vCPUs.", "r²SCAN DFPT permittivity and Born charges with their ground state (6 atoms, 50 k-points, further k-points of its own for the field's response): 11 s on 4 vCPUs (AMD EPYC).", "phono3py and FourPhonon, phonon Boltzmann transport with three-phonon scattering and randomly sampled four-phonon processes, after a fit of force constants to given forces (6 atoms, 2,023 three-phonon q-points): 2.3 min on 16 vCPUs (Intel Xeon).", "Together these used 1.8 vCPU-hours."]}}